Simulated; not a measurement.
{"formula": "CdSn0.1Si0.9P2", "space_group": "I-42d", "property": "random alloy", "of": {"alloy": "CdSn1-xSixP2", "x": 0.9}, "method": {"name": "r²SCAN+rVV10 on a special quasirandom cell of 120 atoms, at 0 K and without the entropy of mixing; the gap is HSE06's without spin–orbit coupling, self-consistent on one k-point, plus what a dense mesh adds in the end members, and with degenerate band edges averaged", "program": "The DFT code, and icet 4.0 for the arrangement", "known_error": "In our tests on 14 alloys of tetrahedral semiconductors, the gap (with spin–orbit coupling, where that was calculated) was on average 0.2 eV narrower than the measured one (mostly at low temperature); and six alloys' interaction parameters lay on average 0.03 eV from those fitted to phase diagrams, usually above."}, "notes": ["A point with no name holds a band edge of an end member, and in the alloy may lie on a valley's slope.", "In our tests two codes' mixing energies differed by up to 1.3 meV per atom, which here would be 0.06 eV in the interaction parameter.", "The cell holds only 3 Sn atoms, so it is a rough stand-in for a random alloy, above all for the bowing.", "The distances are means over each shared site's 4 nearest atoms.", "The formation energy is relative to hcp Cd, diamond Si, grey Sn and black P (measured enthalpies usually start from red P or else from white P, which lies higher).", "Coordinates of k are in the reciprocal axes of the conventional cell."], "structure": {"cell": {"a": 5.702, "c": 10.55}, "sites": [["Cd", "4a", 0, 0, 0], [{"Sn": 0.1, "Si": 0.9}, "4b", 0, 0, 0.5], ["P", "8d", 0.2917, 0.25, 0.125]], "relaxed_in": "r²SCAN+rVV10", "starting_structure": "one between the relaxed CdSnP2 and CdSiP2, both begun in the structure of CdSnP2, which is a calculated one from the Materials Project"}, "values": {"band_gap_eV": 1.96, "band_gap_with_spin_orbit_eV": 1.96, "gap_type": "direct", "valence_top_at": "Γ", "conduction_bottom_at": "Γ", "gaps_to_the_conduction_edge_at_other_points_eV": {"near k = (0.21, 0, 1)": 2.23}, "bowing_at_this_x_eV": 0.39, "end_members_gaps_in_this_structure_eV": {"CdSnP2": 1.2, "CdSiP2": 1.98}, "mixing_energy_meV_per_atom": 5.1, "interaction_parameter_eV_per_shared_site": 0.227, "formation_energy_eV_per_atom": -0.262, "density_g_per_cm3": 4.1, "volume_Å3_per_atom": 21.44, "volume_above_vegards_law_percent": 0.0, "mean_nearest_neighbour_distances_Å": {"Sn–P": 2.48, "Si–P": 2.25}}, "ground_state": {"method": "r²SCAN+rVV10", "program": "dft", "energy_above_hull_meV_per_atom": 5}, "notes_on_the_results": {"notes": ["Two conduction states at Γ cross in this series. One is zinc blende's s-like state, which is the lower of the two in CdSnP2. The cations' order folds the other to Γ from zinc blende's zone boundary, and it's the lower in CdSiP2, whose least gap needn't be at Γ. This cell's edge is the folded one, by an unfolding of its semilocal levels onto zinc blende, with the shift that HSE06 gives them in the end members. So its gap at Γ is direct only by folding, and probably absorbs light weakly. The bowing is taken between the end members' HSE06 gaps to that same state, which are 2.14 eV in CdSnP2 and 1.98 in CdSiP2.", "The structure is the supercell's average, in CdSnP2's symmetry, and the atoms lie up to 0.29 Å from its sites. A learned potential took the relaxation's first steps, and DFT finished it."]}, "run_times": {"this_property": ["r²SCAN+rVV10 single point, 4 runs (8 atoms): from 5 s (75 k-points) to 16 s (200 k-points) on 4 vCPUs, summing to 44 s.", "r²SCAN+rVV10 relaxation (8 atoms, 5×5×5 k-mesh, 5 steps): 8 s on 4 vCPUs (AMD EPYC 9R45).", "r²SCAN+rVV10 single point with band energies, 2 runs (8 atoms, 147 k-points): 9 s (bands at 3 k-points) and 19 s (bands at 70 k-points) on 4 vCPUs (Intel Xeon).", "r²SCAN+rVV10+SOC single point with band energies (8 atoms, 75 k-points, bands at 9 k-points): 15 s on 4 vCPUs (AMD EPYC).", "The learned potential PET-MAD, first guess at the structure, which DFT may not use (8 atoms): 10 s on 4 vCPUs (AMD EPYC).", "r²SCAN+rVV10 single point, 5 runs (8 atoms): from 8 s (75 k-points, spin-polarised) to 14 s (120 k-points) on 4 vCPUs (AMD EPYC), summing to 51 s.", "r²SCAN+rVV10 relaxation, 2 runs (8 atoms): 7 s (32 k-points, 4 steps) and 12 s (75 k-points, 6 steps) on 4 vCPUs (AMD EPYC).", "r²SCAN+rVV10 relaxation (120 atoms, 2×2×2 k-mesh, 4 steps): 2.2 min on 16 vCPUs (AMD EPYC).", "r²SCAN+rVV10 single point with band energies, 4 runs (8 atoms): from 5 s (75 k-points, bands at 3 k-points) to 9 s (75 k-points, bands at 50 k-points) on 4 vCPUs (AMD EPYC), summing to 27 s.", "r²SCAN+rVV10 single point with band energies (120 atoms, 1 k-point, bands at 5 k-points): 78 s on 16 vCPUs (AMD EPYC).", "The learned potential PET-MAD, relaxations of the shaken end members, with the choice of their supercell (120 atoms): 84 s on 4 vCPUs (Intel Xeon).", "HSE06 single point with band energies, 4 runs (8 atoms, bands at 3 k-points): from 13 s (75 k-points) to 19 s (15 k-points) on 16 vCPUs (AMD EPYC), summing to 67 s.", "icet and the learned potential PET-MAD, search for a special quasirandom structure, and its relaxation to start DFT from (120 atoms): 97 s on 4 vCPUs (AMD EPYC).", "r²SCAN+rVV10+SOC single point with band energies, 2 runs (8 atoms, 15 k-points, bands at 3 k-points): 12 to 15 s each on 4 vCPUs (AMD EPYC).", "HSE06 single point with unfolded bands (120 atoms, 1 k-point, bands at 2 k-points): 18 min on 32 vCPUs (AMD EPYC).", "HSE06 single point with unfolded bands, 2 runs (8 atoms, 15 k-points, bands at 2 k-points): 91 s to 3.2 min each on 16 vCPUs (Intel Xeon).", "r²SCAN+rVV10 single point with unfolded bands, 3 runs (bands at 2 k-points): from 12 s (8 atoms, 15 k-points) to 6.4 min (120 atoms, 1 k-point) on 16 vCPUs (Intel Xeon), summing to 6.9 min.", "Together these used 14 vCPU-hours.", "Of these, the runs added for a random alloy's supercell (methods run: r²SCAN+rVV10, a learned potential, HSE06, r²SCAN+rVV10+SOC) used 14 vCPU-hours.", "A calculation may also rest on runs that weren't added for it.", "Its runs, timed or not, include those on its pure end members."]}}